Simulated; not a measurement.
{"formula": "CdP2", "space_group": "P4_32_12", "property": "relaxed structure and ground state", "method": {"name": "RPBE", "program": "dft", "in_general": "The crystal is relaxed with density functional theory in a plane-wave PAW code, using RPBE, a GGA functional, with spin. DFT starts from a learned potential's guess (PET-MAD or PET-OMat) where that lies near the starting structure, and from the starting structure too where the guess goes far. A few collinear magnetic orders are tried wherever a moment survives, and the relaxation keeps the starting symmetry unless such an order lowers it. All this is at 0 K, for perfectly ordered crystals, without zero-point energy, spin–orbit coupling, a Hubbard U or long-range dispersion forces."}, "structure": {"cell": {"a": 5.429, "c": 20.174}, "sites": [["Cd", "8b", 0.1285, 0.3467, 0.2012], ["P", "8b", 0.0188, 0.0261, 0.626], ["P", "8b", 0.1922, 0.7125, 0.4343]], "relaxed_in": "RPBE", "starting_structure": "a calculated one from the Materials Project", "before_relaxation": {"space_group": "P4_32_12", "cell": {"a": 5.316, "c": 19.846}, "sites": [["Cd", "8b", 0.127, 0.3465, 0.2016], ["P", "8b", 0.0197, 0.0243, 0.626], ["P", "8b", 0.1925, 0.7142, 0.4345]]}}, "values": {"volume_Å3_per_atom": 24.77, "density_g_per_cm3": 3.9, "formation_energy_eV_per_atom": -0.16, "band_gap_eV": 1.53, "least_direct_gap_eV": 1.67, "magnetic_order": "none"}, "notes_on_the_results": {"notes": ["Relaxed CdP₂: space group P4_32_12, 24 atoms in the primitive cell, 24.77 Å³ per atom, 3.90 g/cm³", "Neighbours: Cd has 4 P (1 at 2.61, 2 at 2.65 and 1 at 2.66 Å) [CdP₄ tetrahedron, angles 99 to 125°]. P1 has 2 P at 2.20 and 2.25 Å (111° apart) and 2 Cd at 2.65 Å. P2 has 2 P at 2.20 and 2.25 Å (110° apart) and 2 Cd at 2.61 and 2.66 Å.", "Formation energy: −0.160 eV per atom, from hcp Cd (space group P6_3/mmc) and black P (space group Cmce; measured enthalpies usually start from red P or else from white P, which lies higher).", "Magnetism: no moments survive from a start with parallel spins.", "Band gap (RPBE): 1.53 eV, indirect, from a point near k = (0.27, 0.27, 0) to a point near k = (0.1, 0.1, 0). At their nearest, the two edges' k-points lie 0.29 Å⁻¹ apart. The least direct gap is 1.67 eV, at a point near k = (0.07, 0.06, 0). Here k is in the reciprocal axes of the conventional cell."]}, "run_times": {"this_calculation": ["RPBE single point, 2 runs (24 atoms): 17 s (64 k-points) and 34 s (18 k-points, spin-polarised) on 4 vCPUs (AMD EPYC).", "RPBE relaxation (24 atoms, 18 k-points, 6 steps): 71 s on 4 vCPUs (AMD EPYC).", "RPBE single point with band energies, 2 runs (24 atoms, 18 k-points): 42 s (bands at 42 k-points) and 52 s (bands at 40 k-points) on 16 vCPUs (AMD EPYC).", "RPBE single point with band energies, 2 runs (24 atoms, 18 k-points): 38 s (bands at 13 k-points) and 44 s (bands at 22 k-points) on 4 vCPUs (AMD EPYC).", "Together these used 39 vCPU-minutes."]}}